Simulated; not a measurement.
{"formula": "Li3Ba2NbN4", "space_group": "C2/c", "property": "Seebeck coefficient against doping and temperature", "of": {"carriers": "electrons"}, "method": {"name": "Boltzmann equation at a constant relaxation time, on HSE06's bands with spin–orbit coupling, as our own script fitted them to its levels and r²SCAN's", "program": "The DFT code and BoltzTraP2 26.3.1", "known_error": "In our only tests with gaps over 1 eV in r²SCAN, on three oxides and TiCoSb, whose gaps reach 2.2 eV, it fell short of all 14 measured coefficients, typically by a third. Our checks add no k-points between the lines that a note describes, so a value can occasionally be off by several times what they show, above all where many bands cross near an edge, as in a supercell."}, "notes": ["Each mass is that of one parabolic band with as many electrons and the same conductivity or Seebeck coefficient.", "The values without an axis are for grains of all orientations side by side. In so low a symmetry the axes are the conductivity's principal ones, which are found anew at each doping and temperature.", "While one sign of carrier conducts, the coefficient depends on how the relaxation time changes with energy, and not on its length. The second set of values has scattering in proportion to the density of states, which in doped crystals missed measurements by more, nearly always falling short, and sometimes had the wrong sign.", "The highest power factor is sought among the dopings of 10¹⁷ to 10²¹ per cm³ that give the coefficient the carriers' own sign, and leave the Fermi level within 0.5 eV of the gap.", "Doping only moves the Fermi level in the static crystal's bands, which is crude at 10²¹ per cm³. Phonon drag and polarons are left out, and whether the crystal can be so doped or so heated isn't calculated.", "The remaining notes are on the crystal's structure and ground state.", "The gap in r²SCAN is typically 20 to 30% too narrow, by our tests."], "structure": {"cell": {"a": 11.245, "b": 5.653, "c": 11.049, "beta": 118.75}, "sites": [["Li", "4e", 0, 0.1145, 0.25], ["Li", "8f", 0.1777, 0.2077, 0.544], ["Ba", "8f", 0.1518, 0.2821, 0.1113], ["Nb", "4e", 0, 0.6357, 0.25], ["N", "8f", 0.0777, 0.1611, 0.6624], ["N", "8f", 0.1376, 0.4282, 0.3873]], "relaxed_in": "r²SCAN", "starting_structure": "a calculated one from the Materials Project"}, "values": {"net_doping_per_cm3": [1e+18, 1e+19, 1e+20, 1e+21], "seebeck_coefficient_microvolt_per_K": {"300 K": [-672, -473, null, null], "600 K": [-741, -542, -345, -151], "900 K": [-774, -576, -377, -179]}, "seebeck_coefficient_with_scattering_by_density_of_states_microvolt_per_K": {"300 K": [null, null, null, null], "600 K": [-733, -535, -338, -149], "900 K": [-768, -569, -371, -174]}, "seebeck_coefficient_by_axis_microvolt_per_K": {"best conducting": {"300 K": [null, null, null, null], "600 K": [null, null, null, null], "900 K": [null, null, null, null]}, "second": {"300 K": [null, null, null, -107], "600 K": [null, null, null, -163], "900 K": [-787, -589, -391, -192]}, "third": {"300 K": [null, null, null, null], "600 K": [null, null, null, null], "900 K": [null, null, null, null]}}, "conductivity_over_relaxation_time_1e18_per_ohm_m_s": {"300 K": [null, null, null, null], "600 K": [null, null, null, null], "900 K": [null, null, null, null]}, "conductivity_over_relaxation_time_by_axis_1e18_per_ohm_m_s": {"best conducting": {"300 K": [null, null, null, null], "600 K": [null, null, null, null], "900 K": [null, null, null, null]}, "second": {"300 K": [null, null, null, 14], "600 K": [null, null, null, 15], "900 K": [0.015, 0.15, 1.5, 15]}, "third": {"300 K": [null, null, null, null], "600 K": [null, null, null, null], "900 K": [null, null, null, null]}}, "fermi_level_above_the_conduction_band_bottom_eV": {"300 K": [-0.14, -0.08, -0.02, 0.07], "600 K": [-0.33, -0.21, -0.09, 0.06], "900 K": [-0.54, -0.36, -0.18, 0.03]}, "conductivity_mass_in_electron_masses": {"300 K": [null, null, null, null], "600 K": [null, null, null, null], "900 K": [null, null, null, null]}, "seebeck_mass_in_electron_masses": {"300 K": [null, null, null, null], "600 K": [3.4, 3.4, 3.4, 3.1], "900 K": [2.9, 2.9, 2.9, 2.7]}, "highest_power_factor_over_relaxation_time_1e10_W_per_m_K2_s": {"300 K": null, "600 K": null, "900 K": null}, "doping_at_that_power_factor_per_cm3": {"300 K": null, "600 K": null, "900 K": null}, "seebeck_coefficient_at_that_power_factor_microvolt_per_K": {"300 K": null, "600 K": null, "900 K": null}, "gap_of_these_bands_eV": 3.41}, "ground_state": {"method": "r²SCAN", "program": "dft", "energy_above_hull_meV_per_atom": 4, "magnetic_order": "none"}, "notes_on_the_results": {"notes": ["The bands are r²SCAN's, corrected by a fit to HSE06's own levels at 36 k-points. Near the edges the fit misses a point that is left out of it by about 5 meV, on average.", "The bands have a gap of 3.41 eV.", "Within 0.3 eV of their bottom, the conduction bands have minima at a point near k = (0.17, 0, −0.5) (2 valleys) and at a point near k = (0.01, 0.15, −0.01) (2 valleys, 0.12 eV higher). Here k is in the reciprocal axes of the conventional cell. Valleys with a barrier of under 15 meV between them count as one. Where two bands cross, the interpolation can make the crossing look like a valley.", "The sums count the calculated bands' states within 1.2 eV of the band edges, with BoltzTraP2's limit on the Fermi function's argument (fd._FD_XMAX) set to 60. For the second set, our script finds the mean squared velocity at each energy in bins of 0.005 meV, on up to eight randomly shifted k-meshes.", "BoltzTraP2 interpolated the bands from 3,380 k-points that symmetry leaves distinct, and misses further points near the edges by about 1 meV. The crystal's lattice planes lie up to 9.7 Å apart, so each k-point near a band edge was put on a line of 16 across the zone, at right angles to those planes. As a check, the sums were repeated with lines of half as many, and with a Fourier series that is smoother from one line to the next, each time with other random shifts. That changes the given tables of Seebeck coefficients and conductivities by 5% or less, with a coefficient's size taken as at least 86 μV/K and at most 500. Any that it changes by over 5%, or doesn't give, is null, as is an axis's coefficient wherever its conductivity is. So is any mass or power factor that rests on one, or itself changes by over 10%, or whose best doping isn't settled."]}, "run_times": {"this_property": ["r²SCAN+SOC single point with band energies, 8 runs (20 atoms, 30 k-points): from 12 s (bands at 6 k-points) to 36 s (bands at 86 k-points) on 16 vCPUs, summing to 3.6 min.", "Gaussian-process model of a hybrid's correction to the bands, 3 runs: 2 to 3 s each on 4 vCPUs (AMD EPYC), summing to 8 s.", "HSE06+SOC single point with band energies, 2 runs (20 atoms, 15 k-points, light settings): 2.3 min (bands at 12 k-points) and 2.4 min (bands at 18 k-points) on 16 vCPUs (AMD EPYC).", "r²SCAN+SOC single point with band energies, 27 runs (20 atoms, 30 k-points): from 53 s to 4.7 min (both of those: bands at 111 k-points) on 16 vCPUs (Intel Xeon), summing to 60 min.", "BoltzTraP2, band interpolation and Boltzmann transport, 3 runs (20 atoms, 16 bands): from 36 s (1,700 irreducible k-points) to 2.0 min (3,380 irreducible k-points) on 4 vCPUs, summing to 4.5 min.", "BoltzTraP2, band interpolation and search for valleys (20 atoms, 16 bands, 391 irreducible k-points): 4 s on 4 vCPUs (Intel Xeon).", "Together these used 19 vCPU-hours."]}}